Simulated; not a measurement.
{"formula": "LiSn2Br6", "space_group": "Pnnm", "property": "relaxed structure and formation energy", "method": {"name": "r²SCAN+rVV10", "program": "dft"}, "notes": ["A learned potential took the relaxation's first steps, and DFT finished it. No distortion of lower symmetry was looked for, except any that an order of spins or orbitals brings, so the crystal may be unstable against one.", "The values with spin–orbit coupling rest on a further run, with no atom moved. All the others leave it out.", "The hull is built from a list of measured and predicted phases of these elements, in the same method. Most of those were relaxed by a learned potential and then loosely by DFT, which in a few left the potential's cell as it was.", "The states at the Fermi level are averaged over about 0.1 eV.", "A label such as Br1 counts that element's sites, in the structure's order.", "The formation energy is relative to bcc Li, grey Sn and solid Br₂.", "Our list of phases has no other structure of this formula, so none was compared."], "caution": "Some of these results are doubtful; see the notes after them.", "values": {"formation_energy_eV_per_atom": -0.948, "energy_above_hull_meV_per_atom": 72, "cohesive_energy_eV_per_atom": 2.89, "band_gap_eV": 0.0, "states_at_fermi_level_per_eV_per_atom": 0.32, "unenhanced_sommerfeld_coefficient_mJ_per_K2_per_mol_of_atoms": 0.75, "density_g_per_cm3": 4.36, "volume_Å3_per_atom": 30.59, "magnetic_order": "none", "formation_energy_with_spin_orbit_eV_per_atom": -0.941, "band_gap_with_spin_orbit_eV": 0.0, "states_at_fermi_level_with_spin_orbit_per_eV_per_atom": 0.32, "dimensions_of_bonding": 3, "is_polar": false, "nearest_neighbours_Å": {"Li–Br": 2.75, "Sn–Br": 2.82}, "neighbours": {"Li": "6 Br (2 at 2.75 and 4 at 2.78 Å) [LiBr₆ octahedron]", "Sn": "6 Br (2 at 2.82, 2 at 2.86 and 2 at 2.87 Å) [SnBr₆ octahedron, angles 85 to 93°]", "Br1": "1 Li at 2.75 Å and 2 Sn at 2.87 Å", "Br2": "1 Li at 2.78 Å and 2 Sn at 2.82 and 2.86 Å"}, "lowest_mixture_of_other_formulas": [{"formula": "SnBr2", "space_group": "Pnma", "share_of_atoms": 0.5, "formation_energy_eV_per_atom": -0.832, "structure_is_from": "the Materials Project"}, {"formula": "Li2SnBr6", "space_group": "P-31m", "share_of_atoms": 0.5, "formation_energy_eV_per_atom": -1.208, "structure_is_by_analogy": true}], "energy_above_that_mixture_meV_per_atom": 72}, "structure": {"cell": {"a": 6.575, "b": 7.054, "c": 11.873}, "sites": [["Li", "2a", 0, 0, 0], ["Sn", "4f", 0, 0.5, 0.1731], ["Br", "4g", 0.2373, 0.3216, 0], ["Br", "8h", 0.243, 0.8283, 0.1619]], "relaxed_in": "r²SCAN+rVV10", "before_relaxation": {"source": "a calculated one from the Alexandria database", "space_group": "Pnnm", "cell": {"a": 6.913, "b": 7.151, "c": 12.067}, "sites": [["Li", "2a", 0, 0, 0], ["Sn", "4f", 0, 0.5, 0.1773], ["Br", "4g", 0.2147, 0.3196, 0], ["Br", "8h", 0.2384, 0.8256, 0.1648]]}}, "notes_on_the_results": {"notes": ["Through its 6 Br, Li shares edges with 4 Sn, and corners with 4 Sn. Through its 6 Br, Sn shares edges with 2 Li and 1 Sn, and corners with 2 Li and 4 Sn (Sn–Br–Sn 131°).", "No lower state came from starting with parallel or opposed spins.", "In our runs, under 1% of the halogen-rich crystals that began from a measured structure were metals without moments. So the real crystal may distort, split its valences or take moments, and have a gap, though HSE06 seldom opened one in such a metal's own structure."], "on_the_method": {"known_error": "On compounds with a large volume per atom in our tests, it missed measured formation enthalpies by 0.06 eV per atom and volumes by 1.7% on average. Its competing phases and elements may have used any of our builds. Put on one zero, their energies agreed within 0.13 meV per atom in nine of ten, but about one magnetic run in fifty ended in another state."}}, "run_times": {"relaxation_and_ground_state": ["The learned potential PET-MAD, first guess at the structure, which DFT may not use (18 atoms): 9 s on 4 vCPUs (Intel Xeon).", "r²SCAN+rVV10 single point, 3 runs (18 atoms): from 11 s (36 k-points, light settings) to 17 s (18 k-points, spin-polarised) on 4 vCPUs (Intel Xeon), summing to 40 s.", "r²SCAN+rVV10 single point, 8 runs: from 8 s to 30 s (both of those: 18 atoms, 36 k-points, spin-polarised, light settings) on 16 vCPUs (Intel Xeon), summing to 2.1 min.", "r²SCAN+rVV10 relaxation (18 atoms, 64 k-points, 6 steps): 24 s on 16 vCPUs (Intel Xeon).", "r²SCAN+rVV10 single point with band energies (18 atoms, 90 k-points, bands at 107 k-points): 29 s on 16 vCPUs (Intel Xeon).", "r²SCAN+rVV10 single point with density of states (18 atoms, 54 k-points, 432-point k-mesh for the density of states): 18 s on 16 vCPUs (Intel Xeon).", "r²SCAN+rVV10+SOC single point with density of states (18 atoms, 54 k-points, 432-point k-mesh for the density of states): 87 s on 16 vCPUs (Intel Xeon).", "Together these used 80 vCPU-minutes."]}}